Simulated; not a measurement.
{"material": "amorphous B₆₀H₂₈Si₁₂ at 1.875 g/cm³", "family": "covalent amorphous films", "design": {"base": "B", "second": "H", "second_percent": 28, "third": "Si", "third_percent": 12, "fourth": null, "fourth_percent": 0, "packing": 88}, "nominal_atomic_percent": {"B": 60.0, "H": 28.0, "Si": 12.0}, "method": "One cell of this glass, which learned potentials quenched from the melt and DFT then relaxed. One cell's values scatter about the glass's. Springs hindered gas molecules from forming while it was hot, and where there is Si they also hinder any O from bonding to C or H. The density is an input. So fast a quench leaves far more dangling bonds than a real film has, and the composition may really crystallise or unmix. VASP then calculated the cells in r²SCAN+rVV10 at one k-point, without spin. A cell counts as relaxed if no force is over 0.15 eV/Å. A learned potential proposes how the ions follow a strain or a field, and directions in which it slides are pinned. That can leave one cell's modulus a fifth too high. The moduli are Voigt's averages, an upper bound. Neighbours are counted within 0.4 Å of the sum of their covalent radii but not across four-membered rings, and their means are over the atoms other than hydrogen. The mean bond length averages each kind of bond's median, and leaves out bonds to hydrogen. The formation energy is from the elements' crystals and molecules, whose runs had their own cutoff and k-meshes, with no correction. The electrons' responses are plain r²SCAN's. The spectrum is of independent electrons on a finer mesh, with the empty bands raised by HSE06's shift. The index is at 633 nm, from ε∞ in a finite field, with that spectrum's dispersion. A defect's absorption can pull a cell's index below √ε∞.", "check_against_measurements": {"summary": "Against measurements on deposited films, at their measured densities, this method's mean error, and its root-mean-square error in a change, were: Young's modulus 15% high and 31% (9 cases, and 4 with no value); index 31% high and 76% (10 cases, and 7 with no value); dielectric constant κ 4% low and 23% (13 cases, and 1 with no value). Over amorphous materials of all sorts, they were 1% high and 2% for 50 bond lengths, and 1% high and 13% for 53 coordination numbers. The index did no better than predicting no change. No formation energy or thermal conductivity was compared.", "properties": {"Young's modulus": {"bar": "missed, with an error in a change of 31%, against a bar of 22% and 143% for predicting no change", "least_change_taken_as_resolved": "37%"}, "dielectric constant κ": {"bar": "missed, with an error in a change of 23%, against a bar of 15% and 40% for predicting no change", "least_change_taken_as_resolved": "27%"}, "mean bond length": {"bar": "missed, with an error in a change of 2.7% among films, against a bar of 2% and 22% for predicting no change", "least_change_taken_as_resolved": "4%"}, "mean coordination number": {"bar": "missed, with an error in a change of 13% (15% among films), against a bar of 10% and 69% for predicting no change", "least_change_taken_as_resolved": "17%"}}, "failed": {"refractive index": "an error in a change of 76%, against a bar of 3.5% and 18% for predicting no change"}}, "atoms_in_the_cell": {"B": 75, "H": 35, "Si": 15}, "density_g_per_cm3": 1.875, "youngs_modulus_gpa": 132.027, "mean_coordination": 5.533, "mean_bond_length_angstrom": 1.845, "formation_energy_ev_per_atom": 0.108, "pressure_gpa": 0.752, "bulk_modulus_gpa": 88.629, "shear_modulus_gpa": 52.738, "hse06_gap_between_levels_at_gamma_ev": 0.546, "failures": ["It gave no response to a field. Its ε∞ was very uneven or far too large, as a level in the gap can make it, and is left out."], "structure_from_the_learned_potential": {"cubic_cell_side_angstrom": 10.392, "positions_angstrom": {"B": [[10.024, 4.886, 4.419], [8.902, 1.059, 7.398], [9.161, 3.583, 3.603], [2.952, 9.774, 2.938], [8.449, 5.997, 2.047], [5.074, 5.432, 8.144], [0.481, 7.333, 7.815], [4.368, 1.95, 0.516], [8.661, 9.002, 8.858], [2.136, 6.898, 7.043], [4.462, 2.634, 7.89], [7.056, 3.566, 7.834], [1.8, 6.456, 0.969], [8.054, 9.748, 4.867], [3.316, 3.155, 3.612], [4.614, 1.822, 3.702], [5.767, 3.069, 6.768], [7.907, 6.808, 4.862], [6.21, 4.775, 6.85], [5.41, 4.643, 9.746], [4.024, 8.089, 0.669], [3.61, 9.668, 1.347], [3.725, 0.322, 4.169], [6.551, 8.36, 6.889], [6.674, 3.421, 9.528], [6.908, 0.77, 7.786], [4.049, 4.119, 8.728], [3.509, 6.612, 1.399], [5.276, 1.638, 2.009], [7.932, 4.269, 2.393], [6.882, 9.362, 8.375], [6.416, 6.332, 4.08], [2.346, 2.99, 2.203], [9.279, 6.421, 3.752], [3.284, 8.129, 2.279], [4.741, 0.02, 2.699], [6.124, 2.2, 8.298], [9.763, 10.233, 8.41], [10.055, 5.95, 8.84], [6.697, 5.045, 8.614], [8.799, 3.983, 5.274], [9.652, 4.978, 2.741], [4.951, 0.347, 0.932], [8.95, 5.673, 5.588], [6.369, 4.68, 3.711], [9.539, 9.166, 5.632], [1.991, 0.663, 3.798], [3.074, 1.809, 4.659], [6.541, 9.282, 5.456], [8.031, 8.076, 7.605], [2.228, 8.251, 3.604], [6.003, 10.032, 6.89], [8.141, 0.238, 8.826], [7.142, 0.53, 5.834], [0.158, 4.35, 7.957], [2.479, 1.882, 0.792], [7.167, 5.148, 5.372], [7.563, 3.611, 4.159], [10.189, 10.28, 6.784], [2.25, 6.792, 2.605], [9.773, 5.831, 7.111], [6.744, 5.766, 2.401], [2.889, 7.106, 10.2], [3.398, 0.521, 0.123], [1.776, 2.383, 3.705], [1.019, 5.731, 7.159], [9.786, 8.652, 7.456], [4.109, 2.907, 2.047], [2.076, 0.168, 1.257], [1.441, 1.509, 2.235], [5.001, 2.854, 9.595], [7.935, 8.198, 5.763], [9.008, 0.524, 5.65], [4.495, 4.212, 6.996], [7.684, 7.066, 3.149]], "H": [[6.174, 9.038, 9.271], [2.923, 4.374, 9.086], [8.743, 8.436, 9.905], [3.055, 2.025, 5.818], [7.303, 2.397, 4.099], [5.371, 6.846, 4.334], [0.89, 2.814, 4.331], [5.635, 9.696, 3.007], [5.897, 10.254, 0.421], [8.282, 3.686, 7.881], [5.185, 8.125, 0.388], [5.746, 7.494, 6.953], [4.628, 4.035, 1.846], [8.723, 6.439, 0.975], [0.92, 0.262, 6.619], [2.128, 5.931, 3.417], [7.952, 0.675, 9.977], [5.303, 4.221, 3.77], [0.776, 4.885, 4.723], [9.565, 2.522, 3.318], [2.048, 4.131, 1.83], [0.34, 0.167, 9.171], [3.683, 4.479, 6.175], [1.085, 0.158, 4.436], [3.247, 0.245, 9.369], [10.214, 7.22, 3.642], [1.394, 4.368, 7.755], [9.489, 1.326, 4.916], [0.233, 1.557, 2.051], [6.431, 1.938, 2.015], [3.646, 1.8, 7.662], [5.625, 8.962, 4.698], [3.449, 4.227, 4.081], [1.837, 2.367, 10.298], [7.665, 8.254, 2.702]], "Si": [[4.294, 9.708, 5.834], [0.705, 4.922, 1.369], [8.101, 3.192, 0.58], [3.498, 6.571, 8.419], [8.98, 0.861, 1.065], [2.79, 7.955, 5.557], [8.167, 6.311, 8.417], [8.674, 9.761, 2.941], [5.165, 5.54, 1.151], [6.078, 2.045, 5.096], [0.414, 9.786, 0.385], [9.331, 3.008, 6.947], [0.902, 7.606, 9.913], [0.286, 8.826, 3.96], [10.031, 4.159, 9.939]]}}, "structure_relaxed_by_dft": {"cubic_cell_side_angstrom": 10.392, "positions_angstrom": {"B": [[10.052, 4.838, 4.449], [8.921, 1.094, 7.404], [9.154, 3.558, 3.656], [2.917, 9.791, 2.911], [8.473, 5.967, 2.084], [5.066, 5.446, 8.186], [0.503, 7.427, 7.782], [4.329, 1.944, 0.521], [8.655, 9.018, 8.852], [2.175, 6.915, 7.052], [4.438, 2.643, 7.884], [7.047, 3.564, 7.843], [1.807, 6.481, 1.048], [8.042, 9.775, 4.852], [3.313, 3.217, 3.53], [4.614, 1.867, 3.672], [5.763, 3.077, 6.773], [7.943, 6.818, 4.889], [6.199, 4.787, 6.877], [5.404, 4.628, 9.774], [3.999, 8.042, 0.669], [3.594, 9.627, 1.328], [3.692, 0.346, 4.146], [6.566, 8.346, 6.868], [6.659, 3.404, 9.547], [6.87, 0.758, 7.811], [4.029, 4.117, 8.753], [3.519, 6.538, 1.437], [5.302, 1.58, 1.997], [7.945, 4.274, 2.431], [6.897, 9.358, 8.363], [6.401, 6.382, 4.076], [2.447, 2.988, 2.052], [9.292, 6.402, 3.748], [3.189, 8.056, 2.231], [4.706, 10.382, 2.674], [6.097, 2.194, 8.317], [9.757, 10.258, 8.417], [10.075, 5.97, 8.969], [6.698, 5.044, 8.645], [8.863, 3.97, 5.308], [9.691, 4.963, 2.765], [4.945, 0.305, 0.93], [8.914, 5.656, 5.654], [6.345, 4.714, 3.813], [9.515, 9.174, 5.645], [1.975, 0.712, 3.751], [3.08, 1.868, 4.596], [6.535, 9.302, 5.461], [8.025, 8.061, 7.63], [2.235, 8.272, 3.634], [5.986, 10.051, 6.878], [8.135, 0.284, 8.815], [7.111, 0.557, 5.811], [0.218, 4.346, 7.963], [2.422, 1.79, 0.699], [7.136, 5.21, 5.406], [7.535, 3.656, 4.196], [10.171, 10.314, 6.77], [2.265, 6.763, 2.688], [9.772, 5.84, 7.177], [6.747, 5.795, 2.435], [2.887, 7.077, 10.229], [3.404, 0.493, 0.1], [1.783, 2.423, 3.587], [0.98, 5.854, 7.109], [9.782, 8.698, 7.469], [4.25, 2.912, 2.107], [2.065, 0.096, 1.256], [1.459, 1.516, 2.16], [4.975, 2.852, 9.603], [7.944, 8.231, 5.761], [8.959, 0.569, 5.67], [4.48, 4.23, 7.023], [7.687, 7.073, 3.172]], "H": [[6.179, 9.038, 9.252], [2.903, 4.361, 9.105], [8.756, 8.517, 9.938], [3.029, 2.104, 5.753], [7.321, 2.417, 4.138], [5.364, 6.931, 4.304], [0.879, 2.885, 4.163], [5.575, 9.63, 2.992], [5.894, 10.218, 0.411], [8.269, 3.623, 7.936], [5.174, 8.088, 0.41], [5.745, 7.488, 6.898], [4.877, 3.963, 1.91], [8.742, 6.416, 1.011], [0.897, 0.299, 6.576], [2.079, 5.879, 3.458], [7.963, 0.724, 9.976], [5.258, 4.293, 3.874], [0.803, 4.85, 4.779], [9.52, 2.474, 3.368], [2.132, 4.075, 1.554], [0.314, 0.18, 9.159], [3.668, 4.5, 6.198], [1.063, 0.222, 4.4], [3.303, 0.18, 9.347], [10.229, 7.213, 3.644], [1.393, 4.087, 7.819], [9.465, 1.344, 4.921], [0.237, 1.647, 1.961], [6.469, 1.842, 2.007], [3.622, 1.812, 7.639], [5.619, 8.977, 4.694], [3.398, 4.308, 3.977], [1.738, 2.239, 10.209], [7.648, 8.247, 2.67]], "Si": [[4.304, 9.717, 5.799], [0.679, 4.941, 1.326], [8.107, 3.253, 0.584], [3.488, 6.573, 8.455], [9.042, 0.916, 1.066], [2.854, 7.916, 5.552], [8.192, 6.299, 8.472], [8.685, 9.73, 2.93], [5.183, 5.55, 1.16], [6.054, 2.083, 5.075], [0.389, 9.668, 0.436], [9.36, 3.028, 6.99], [0.888, 7.551, 9.887], [0.327, 8.833, 3.995], [10.051, 4.054, 9.934]]}}, "run_times": ["melt and quenches on learned NEPs in LAMMPS, and an anneal on PET-MAD-S 1.6, 6 runs (125 atoms): 7,344 to 7,762 s each on 4 vCPUs (AMD EPYC).", "r²SCAN+rVV10 relaxation in VASP, 6 runs (125 atoms): 363 to 959 s each on 16 vCPUs (AMD EPYC, Intel Xeon).", "r²SCAN response to a field in VASP, 4 runs (125 atoms): 583 to 1,073 s each on 16 vCPUs (AMD EPYC).", "r²SCAN+rVV10 force constants in VASP, 4 runs (125 atoms): 403 to 610 s each on 16 vCPUs (AMD EPYC, Intel Xeon).", "r²SCAN+rVV10 elastic constants in VASP, 6 runs (125 atoms): 704 to 1,484 s each on 16 vCPUs (AMD EPYC).", "HSE06 levels in VASP, 4 runs (125 atoms): 58 to 87 s each on 16 vCPUs (AMD EPYC).", "r²SCAN optical spectrum in VASP, 4 runs (125 atoms): 275 to 445 s each on 16 vCPUs (AMD EPYC)."]}